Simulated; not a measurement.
{"formula": "YRh6Ga5", "space_group": "Cmmm", "property": "relaxed structure and formation energy", "method": {"name": "r²SCAN", "program": "dft", "known_error": "On alloys and other crystals with few anions or none in our tests, it missed measured formation enthalpies by 0.05 eV per atom and volumes by 1.5% on average. Its competing phases and elements may have used any of our builds. Put on one zero, their energies agreed within 0.13 meV per atom in nine of ten, but about one magnetic run in fifty ended in another state."}, "notes": ["A learned potential took the relaxation's first steps, and DFT finished it. No distortion of lower symmetry was looked for, except any that an order of spins or orbitals brings, so the crystal may be unstable against one.", "The hull is built from a list of measured and predicted phases of these elements, in the same method. Most of those were relaxed by a learned potential and then loosely by DFT, which in a few left the potential's cell as it was.", "In our tests the cohesive energies of 22 transition metals missed by 0.4 eV per atom on average, and a compound carries its elements' errors in proportion.", "The states at the Fermi level are averaged over about 0.1 eV.", "A label such as Rh1 counts that element's sites, in the structure's order.", "The formation energy is relative to hcp Y (ferromagnetic in r²SCAN, unlike the real metal; the moments lower that metal by about 40 meV per Y atom), fcc Rh and α-Ga.", "Our list of phases has no other structure of this formula, so none was compared."], "values": {"formation_energy_eV_per_atom": -0.762, "energy_above_hull_meV_per_atom": 26, "cohesive_energy_eV_per_atom": 5.01, "band_gap_eV": 0.0, "states_at_fermi_level_per_eV_per_atom": 0.34, "unenhanced_sommerfeld_coefficient_mJ_per_K2_per_mol_of_atoms": 0.79, "density_g_per_cm3": 10.07, "volume_Å3_per_atom": 14.49, "magnetic_order": "none", "dimensions_of_bonding": 3, "is_polar": false, "nearest_neighbours_Å": {"Rh–Ga": 2.56, "Y–Rh": 2.75}, "neighbours": {"Y": "8 Rh (4 at 2.75 and 4 at 2.77 Å) and 6 Ga (4 at 3.05 and 2 at 3.15 Å)", "Rh1": "6 Ga (2 at 2.56, 2 at 2.58 and 2 at 2.77 Å), 2 Y at 2.75 Å and 5 Rh (1 at 2.86 and 4 at 3.09 Å)", "Rh2": "7 Ga at 2.57 to 2.70 Å, 1 Y at 2.77 Å and 5 Rh (2 at 2.92, 1 at 3.02 and 2 at 3.09 Å)", "Ga1": "8 Rh (4 at 2.58 and 4 at 2.69 Å), 4 Ga at 3.02 Å and 2 Y at 3.15 Å", "Ga2": "8 Rh (2 at 2.61, 4 at 2.70 and 2 at 2.77 Å), 2 Ga at 3.00 Å and 2 Y at 3.05 Å", "Ga3": "8 Rh (2 at 2.56, 2 at 2.57 and 4 at 2.62 Å) and 4 Ga (2 at 3.02 and 2 at 3.06 Å)"}, "lowest_mixture_of_other_formulas": [{"formula": "RhGa", "space_group": "Pm-3m", "share_of_atoms": 0.583, "formation_energy_eV_per_atom": -0.727, "structure_is_from": "the Materials Project"}, {"formula": "Y2Rh5Ga3", "space_group": "R-3m", "share_of_atoms": 0.417, "formation_energy_eV_per_atom": -0.872, "structure_is_by_analogy": true}], "energy_above_that_mixture_meV_per_atom": 26}, "structure": {"cell": {"a": 4.285, "b": 12.877, "c": 6.305}, "sites": [["Y", "2a", 0, 0, 0], ["Rh", "4l", 0, 0.5, 0.2732], ["Rh", "8n", 0, 0.1732, 0.2603], ["Ga", "2d", 0, 0, 0.5], ["Ga", "4i", 0, 0.3313, 0], ["Ga", "4j", 0, 0.3347, 0.5]], "relaxed_in": "r²SCAN", "before_relaxation": {"source": "a calculated one from the Alexandria database", "space_group": "Cmmm", "cell": {"a": 4.321, "b": 12.978, "c": 6.396}, "sites": [["Y", "2a", 0, 0, 0], ["Rh", "4l", 0, 0.5, 0.2737], ["Rh", "8n", 0, 0.1734, 0.2598], ["Ga", "2d", 0, 0, 0.5], ["Ga", "4i", 0, 0.3324, 0], ["Ga", "4j", 0, 0.3346, 0.5]]}}, "notes_on_the_results": {"notes": ["The relaxed crystal is itself among the listed phases, one from Alexandria.", "No lower state came from starting with parallel spins."]}, "run_times": {"relaxation_and_ground_state": ["The learned potential PET-MAD, first guess at the structure, which DFT may not use (12 atoms): 13 s on 4 vCPUs (AMD EPYC).", "r²SCAN single point, 5 runs (12 atoms): from 10 s (192 k-points, light settings) to 26 s (192 k-points, spin-polarised, light settings) on 4 vCPUs (AMD EPYC), summing to 1.7 min.", "r²SCAN relaxation (12 atoms, 192 k-points, 5 steps): 11 s on 16 vCPUs (AMD EPYC).", "r²SCAN single point with band energies (12 atoms, 270 k-points, bands at 238 k-points): 16 s on 16 vCPUs (AMD EPYC).", "Together these used 15 vCPU-minutes."]}}